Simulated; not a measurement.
{"material": "amorphous Si₃₇In₁₂Te₅₁", "family": "infrared chalcogenide glasses", "design": {"base": "Te", "second": "Si", "second_percent": 37, "third": "In", "third_percent": 12, "fourth": null, "fourth_percent": 0}, "nominal_atomic_percent": {"In": 12.0, "Si": 37.0, "Te": 51.0}, "method": "One cell of this glass, which learned potentials quenched from the melt and DFT then relaxed. One cell's values scatter about the glass's. The melts were cooled under a load, which was chosen to bring six trial glasses near their measured densities. So fast a quench leaves more disorder than a real glass has, and the composition may really crystallise or unmix. VASP then calculated the cells in r²SCAN+rVV10 at one k-point, without spin. A cell counts as relaxed if no force is over 0.15 eV/Å. A learned potential proposes how the ions follow a strain or a field, and directions in which it slides are pinned. That can leave one cell's modulus a fifth too high. The moduli are Voigt's averages, an upper bound. Neighbours are counted within 0.4 Å of the sum of their covalent radii but not across four-membered rings, and their means are over the atoms. The mean bond length averages each kind of bond's median. The formation energy is from the elements' crystals and molecules, whose runs had their own cutoff and k-meshes, with no correction. The electrons' responses are plain r²SCAN's. The spectrum is of independent electrons on a finer mesh, with the empty bands raised by HSE06's shift. Tauc's line is fitted where α is 100,000 to 400,000 per cm. The index is at 1550 nm, from that spectrum alone. The index leaves out the defects' absorption, below the Tauc gap or under 0.25 eV in r²SCAN. A nearly gapless cell's index can be a fifth from the others'.", "check_against_measurements": {"summary": "Against measurements on chalcogenide films and glasses, this method's mean error, and its root-mean-square error in a change, were: density 3% low and 4% (32 cases, and 1 with no value); Young's modulus 14% low and 20% (32 cases); index 7% high and 11% (18 cases); dielectric constant κ 4% high and 24% (8 cases, and 2 with no value); Tauc gap 22% low and 29% (27 cases). Over amorphous materials of all sorts, they were 1% high and 2% for 50 bond lengths, and 1% high and 13% for 53 coordination numbers. Between like materials the Tauc gap did no better than predicting no change. There were too few cases to judge dielectric constant κ. No formation energy or thermal conductivity was compared.", "properties": {"density": {"bar": "met", "least_change_taken_as_resolved": "10%"}, "Young's modulus": {"bar": "missed, with an error in a change of 20%, against a bar of 13% and 44% for predicting no change", "least_change_taken_as_resolved": "22%"}, "refractive index": {"bar": "missed, with an error in a change of 11%, against a bar of 3.5% and 22% for predicting no change", "least_change_taken_as_resolved": "13%"}, "mean bond length": {"bar": "missed, with an error in a change of 2.7% among films, against a bar of 2% and 22% for predicting no change", "least_change_taken_as_resolved": "4%"}, "mean coordination number": {"bar": "missed, with an error in a change of 13% (15% among films), against a bar of 10% and 69% for predicting no change", "least_change_taken_as_resolved": "17%"}}, "failed": {"Tauc gap, between like materials": "an error in a change of 29%, against a bar of 9% and 24% for predicting no change"}}, "atoms_in_the_cell": {"In": 12, "Si": 37, "Te": 51}, "density_g_per_cm3": 4.573, "youngs_modulus_gpa": 30.185, "mean_coordination": 3.02, "mean_bond_length_angstrom": 2.574, "formation_energy_ev_per_atom": -0.058, "bulk_modulus_gpa": 21.32, "shear_modulus_gpa": 11.94, "failures": [], "structure_from_the_learned_potential": {"cubic_cell_side_angstrom": 14.816, "positions_angstrom": {"In": [[13.274, 8.272, 0.639], [14.349, 8.672, 5.864], [3.251, 6.332, 0.786], [1.537, 9.627, 13.206], [12.754, 5.278, 8.045], [2.083, 13.127, 0.614], [5.179, 4.309, 12.151], [7.968, 4.459, 12.327], [2.062, 2.179, 0.967], [3.802, 5.896, 7.547], [6.907, 8.862, 13.698], [1.408, 3.007, 11.174]], "Si": [[10.484, 4.153, 4.467], [10.642, 5.626, 14.459], [6.246, 12.784, 8.424], [3.37, 2.67, 4.759], [13.685, 14.052, 8.864], [2.093, 9.383, 2.901], [10.467, 12.158, 4.393], [10.652, 6.088, 1.935], [6.667, 1.45, 5.429], [5.935, 9.098, 3.383], [3.867, 8.912, 4.428], [10.663, 11.949, 7.865], [11.988, 8.895, 8.634], [3.731, 6.406, 11.521], [10.069, 10.582, 6.038], [9.611, 13.985, 7.331], [10.232, 10.249, 9.388], [13.072, 1.228, 7.785], [5.416, 2.965, 8.596], [13.677, 14.372, 14.333], [6.603, 12.616, 4.913], [7.238, 1.771, 7.702], [9.365, 2.801, 8.011], [7.949, 12.199, 11.742], [10.542, 1.824, 4.725], [8.761, 13.538, 5.165], [1.409, 12.961, 11.553], [3.289, 0.367, 4.374], [10.448, 14.514, 1.574], [5.193, 14.426, 5.459], [7.842, 14.498, 8.73], [14.104, 12.854, 12.569], [10.829, 1.19, 7.011], [12.955, 12.261, 7.521], [7.964, 9.652, 6.551], [8.516, 0.804, 4.182], [6.229, 11.196, 6.667]], "Te": [[6.271, 5.332, 8.758], [11.162, 14.557, 13.98], [9.778, 3.221, 10.445], [3.064, 10.448, 0.736], [9.902, 3.306, 14.079], [5.261, 8.39, 11.45], [4.188, 14.057, 7.749], [12.31, 13.471, 10.888], [10.932, 8.572, 2.204], [7.294, 11.657, 14.124], [9.96, 10.648, 11.834], [14.571, 1.941, 14.147], [11.443, 8.413, 6.09], [5.689, 3.488, 4.282], [13.417, 2.991, 9.531], [3.869, 0.124, 1.908], [13.616, 10.339, 13.266], [3.781, 10.421, 6.453], [1.101, 14.291, 5.231], [12.104, 1.084, 2.888], [0.26, 10.651, 4.007], [7.616, 7.868, 4.806], [10.556, 11.998, 1.917], [0.898, 7.252, 2.245], [1.546, 3.636, 3.342], [8.359, 8.629, 8.806], [6.268, 11.506, 2.671], [3.077, 2.988, 7.331], [14.569, 1.893, 5.824], [10.021, 5.039, 6.849], [8.091, 0.598, 1.714], [2.087, 6.61, 9.596], [2.27, 10.751, 10.79], [4.278, 3.8, 0.14], [12.526, 5.053, 3.306], [8.526, 14.63, 11.191], [8.647, 4.919, 2.934], [3.075, 14.115, 13.029], [12.321, 7.016, 10.178], [14.218, 10.193, 8.384], [12.743, 13.088, 5.14], [1.225, 14.569, 9.61], [0.034, 5.988, 6.344], [3.485, 6.487, 4.829], [9.097, 7.083, 12.969], [13.037, 6.007, 13.8], [4.601, 1.916, 10.734], [5.775, 11.705, 10.605], [5.895, 7.539, 1.328], [14.366, 13.272, 1.64], [1.809, 6.795, 13.191]]}}, "structure_relaxed_by_dft": {"cubic_cell_side_angstrom": 14.798, "positions_angstrom": {"In": [[12.877, 8.636, 0.757], [14.346, 8.373, 5.205], [3.377, 6.182, 1.524], [1.532, 9.417, 13.277], [12.637, 5.215, 8.083], [2.09, 12.972, 0.605], [5.153, 4.185, 12.25], [7.937, 4.36, 12.282], [2.158, 2.178, 0.819], [3.682, 6.076, 7.644], [6.969, 8.877, 13.729], [1.525, 3.301, 11.169]], "Si": [[10.418, 4.17, 4.469], [10.59, 5.734, 14.377], [6.18, 12.758, 8.385], [3.304, 2.73, 4.724], [13.698, 14.02, 8.791], [2.091, 9.492, 2.995], [10.49, 12.191, 4.355], [10.431, 6.198, 1.859], [6.652, 1.442, 5.371], [6.079, 8.939, 3.374], [3.958, 8.808, 4.352], [10.682, 11.944, 7.797], [12.106, 8.928, 8.577], [3.767, 6.36, 11.759], [10.143, 10.558, 5.955], [9.58, 13.966, 7.288], [10.282, 10.236, 9.303], [13.067, 1.252, 7.766], [5.38, 3.008, 8.502], [13.675, 14.294, 14.312], [6.588, 12.578, 4.861], [7.198, 1.761, 7.639], [9.322, 2.762, 7.97], [7.931, 12.164, 11.65], [10.558, 1.838, 4.705], [8.735, 13.526, 5.124], [1.379, 12.856, 11.542], [3.261, 0.429, 4.332], [10.45, 14.602, 1.52], [5.17, 14.398, 5.354], [7.782, 14.47, 8.664], [14.03, 12.813, 12.512], [10.822, 1.179, 6.976], [12.971, 12.23, 7.46], [8.044, 9.662, 6.504], [8.529, 0.819, 4.146], [6.287, 11.16, 6.643]], "Te": [[6.22, 5.355, 8.725], [11.163, 14.554, 13.906], [9.789, 3.207, 10.385], [3.14, 10.333, 0.779], [10.119, 3.355, 13.921], [5.265, 8.365, 11.514], [4.107, 13.966, 7.607], [12.268, 13.535, 10.819], [10.336, 8.713, 1.997], [7.371, 11.681, 14.062], [9.972, 10.633, 11.744], [14.531, 1.891, 14.15], [11.504, 8.389, 6.032], [5.653, 3.515, 4.31], [13.421, 2.96, 9.582], [3.815, 0.049, 1.901], [13.585, 10.275, 13.178], [4.063, 9.916, 6.662], [1.114, 14.407, 5.349], [12.122, 1.149, 2.852], [0.659, 10.909, 4.507], [7.577, 7.717, 5.005], [10.609, 12.105, 1.866], [0.38, 7.67, 2.368], [1.491, 3.614, 3.209], [8.405, 8.631, 8.768], [6.525, 11.336, 2.668], [3.019, 3.028, 7.302], [14.492, 2.025, 5.759], [9.899, 5.031, 6.851], [8.076, 0.65, 1.681], [2.049, 6.567, 9.891], [2.234, 10.602, 10.849], [4.501, 3.626, 0.191], [12.353, 5.279, 3.269], [8.463, 14.608, 11.127], [8.569, 4.849, 2.892], [3.061, 14.016, 13.018], [12.281, 7.041, 10.153], [14.268, 10.213, 8.308], [12.694, 13.21, 5.126], [1.218, 14.516, 9.639], [14.769, 5.851, 6.385], [3.307, 6.451, 4.826], [9.052, 7.053, 12.809], [13.012, 6.276, 13.974], [4.534, 1.927, 10.624], [5.698, 11.701, 10.58], [6.308, 7.463, 1.32], [14.314, 13.0, 1.565], [1.975, 6.633, 13.57]]}}, "run_times": ["melt and quench on a learned NEP in LAMMPS, and an anneal on PET-MAD-S 1.6, 6 runs (100 atoms): 876 to 1,242 s each on 4 vCPUs (AMD EPYC, Intel Xeon).", "r²SCAN+rVV10 relaxation in VASP, 6 runs (100 atoms): 596 to 2,124 s each on 16 vCPUs (AMD EPYC, Intel Xeon).", "r²SCAN response to a field in VASP, 4 runs (100 atoms): 1,727 to 4,227 s each on 16 vCPUs (AMD EPYC, Intel Xeon).", "r²SCAN+rVV10 force constants in VASP, 4 runs (100 atoms): 469 to 730 s each on 16 vCPUs (AMD EPYC, Intel Xeon).", "r²SCAN+rVV10 elastic constants in VASP, 6 runs (100 atoms): 779 to 1,637 s each on 16 vCPUs (AMD EPYC, Intel Xeon).", "HSE06 levels in VASP, 4 runs (100 atoms): 130 to 316 s each on 16 vCPUs (AMD EPYC, Intel Xeon).", "r²SCAN optical spectrum in VASP, 4 runs (100 atoms): 550 to 737 s each on 16 vCPUs (AMD EPYC, Intel Xeon)."]}